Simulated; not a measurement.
{"formula": "BaVSeS2", "space_group": "Amm2", "property": "magnetic ground state among collinear orders", "method": {"name": "r²SCAN", "program": "dft", "known_error": "On metals of V to Ni other than oxides and halides in our tests, it told rightly whether a magnet has a net moment or is an antiferromagnet in 82 of 96, made strong magnets' net moments 14% too large on average, and gave moments to 13 of 22 that have no magnetic order. Its competing phases and elements may have used one too. Put on one zero, their energies agreed within 0.13 meV per atom in nine of ten, but about one magnetic run in fifty ended in another state."}, "notes": ["The moments are spins alone, and a site's is that within a sphere whose radius is about 0.4 of its atom's shortest bond.", "A label such as S1 counts that element's sites, in the structure's order.", "The polarisation is averaged over about 0.1 eV.", "Moments that are too large can reverse the polarisation's sign, as they do in iron.", "In our tests r²SCAN made most magnetic metals' net moments too large, a few by over half. A weak moment can be several times too large, and even a large one may not be real.", "Without a U, r²SCAN can turn an insulating sulfide or selenide with moments into a metal, as r²SCAN did GaV₄S₈ in our tests, though most such metals had no gap in HSE06 either."], "caution": "Some of these results are doubtful; see the notes after them.", "structure": {"cell": {"a": 5.875, "b": 6.757, "c": 11.827}, "sites": [["Ba", "2a", 0, 0, 0], ["Ba", "2b", 0.5, 0, 0.3307], ["V", "4c", 0.2562, 0, 0.6569], ["Se", "4d", 0, 0.2453, 0.2523], ["S", "2a", 0, 0, 0.5066], ["S", "2b", 0.5, 0, 0.8187], ["S", "4e", 0.5, 0.2432, 0.5788]], "relaxed_in": "r²SCAN", "starting_structure": "a calculated one from the Materials Project"}, "values": {"magnetic_order": "ferromagnetic", "kind_of_order_is_decided_in_this_method": true, "net_moment_μB_per_formula_unit": 1.02, "magnetisation_T": 0.1, "site_moments_μB": {"V": 1.23, "Se": -0.14, "S1": -0.1, "S2": -0.11, "S3": -0.09}, "spin_polarisation_at_fermi_level_percent": 88, "list_of_orders": [{"order": "parallel spins", "energy_meV_per_magnetic_atom": 0}, {"order": "spins opposed in none of the V–V pairs at 2.86 Å, none at 3.01 Å, none at 6.76 Å and all at 6.81 Å", "energy_meV_per_magnetic_atom": 9.4}, {"order": "spins opposed in none of the V–V pairs at 2.86 Å, none at 3.01 Å, half at 6.76 Å and 1/4 at 6.81 Å", "energy_meV_per_magnetic_atom": 12.9}, {"order": "spins opposed in none of the V–V pairs at 2.86 Å, none at 3.01 Å, all at 6.76 Å and half at 6.81 Å", "energy_meV_per_magnetic_atom": 22}, {"order": "spins opposed in all of the V–V pairs at 2.86 Å, none at 3.01 Å, none at 6.76 Å and none at 6.81 Å", "energy_meV_per_magnetic_atom": 101}]}, "ground_state": {"method": "r²SCAN", "program": "dft", "energy_above_hull_meV_per_atom": 54}, "notes_on_the_results": {"notes": ["By their coarse meshes of k-points, the list's energies can be several meV off.", "This is the lowest state found from 14 collinear starts. The list's distances and energies, per V, are from rougher runs with fewer k-points, on the structure relaxed from parallel spins. With the full k-points, and relaxed only where that promised a gain, the best other state lies 10.1 meV per V higher. The list leaves out further states, from +81 up."]}}